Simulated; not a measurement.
{"formula": "Li4Pb3O8", "space_group": "R-3m", "property": "band gap", "method": {"name": "HSE06, without phonons or spin–orbit coupling, but for the values that name the coupling", "program": "dft", "known_error": "In our tests on 150 semiconductors to which it gave 1 to 4 eV, HSE06 missed the measured gap by 0.3 eV on average, and was up to about 1 eV too narrow in ionic ones."}, "notes": ["The change that spin–orbit coupling makes to the gap is from HSE06 made self-consistent with it."], "values": {"band_gap_eV": 2.37, "gap_type": "direct", "valence_top_at": "Γ", "conduction_bottom_at": "Γ", "least_direct_gap_eV": 2.37, "band_gap_with_spin_orbit_eV": 2.38, "least_direct_gap_with_spin_orbit_eV": 2.38}, "structure": {"cell": {"a": 6.434, "c": 15.8}, "sites": [["Li", "3a", 0, 0, 0], ["Li", "3b", 0, 0, 0.5], ["Li", "6c", 0, 0, 0.3601], ["Pb", "9d", 0.5, 0, 0.5], ["O", "6c", 0, 0, 0.2423], ["O", "18h", 0.1629, 0.8371, 0.0928]], "relaxed_in": "r²SCAN", "starting_structure": "a calculated one from the Alexandria database"}, "ground_state": {"method": "r²SCAN", "program": "dft", "energy_above_hull_meV_per_atom": 45, "band_gap_eV": 1.58, "band_gap_with_spin_orbit_eV": 1.58, "magnetic_order": "none"}, "run_times": {"this_property": ["HSE06 single point, 2 runs (15 atoms): 7 s (3×3×3 k-mesh) and 24 s (4×4×4 k-mesh) on 16 vCPUs (Intel Xeon).", "HSE06+SOC single point (15 atoms, 3×3×3 k-mesh): 23 s on 16 vCPUs (AMD EPYC).", "Together these used 14 vCPU-minutes."]}}